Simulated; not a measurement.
{"formula": "Co3Rh4O12", "space_group": "Im-3", "property": "magnetic moments under pressure", "method": {"name": "r²SCAN+U (U = 2.3 eV on Co), from cells of slightly less and more volume with the shape and atoms relaxed, at 0 K", "program": "dft", "known_error": "In our tests of r²SCAN on three strongly magnetic metals, the net moment's fall with pressure was within 12% of the measured one in two of them, but three times too small in YFe₂, and in 29 crystals whose d ln m/d ln V was 1 or more, another meta-GGA found no magnetic order in half, and typically differed by a factor of two in the rest."}, "notes": ["The remaining notes are on the crystal's structure and ground state.", "A non-collinear magnetic order, of which none was calculated, may be lower.", "r²SCAN+U can choose the wrong magnetic order, or give one to a crystal that really has none."], "caution": "Some of these results are doubtful; see the notes after them.", "values": {"log_moment_slope_with_log_volume": 0.56, "hydrostatic_bulk_modulus_GPa": 237}, "structure": {"cell": {"a": 7.34}, "sites": [["Co", "6b", 0, 0.5, 0.5], ["Rh", "8c", 0.25, 0.25, 0.25], ["O", "24g", 0, 0.1766, 0.3216]], "relaxed_in": "r²SCAN+U (U = 2.3 eV on Co)", "starting_structure": "a calculated one from the Alexandria database"}, "ground_state": {"method": "r²SCAN+U", "program": "dft", "energy_above_hull_meV_per_atom": 123, "magnetic_order": "ferrimagnetic"}, "notes_on_the_results": {"notes": ["With 2% less and more volume (steps of 0.02 in ln V), and the shape and atoms relaxed, in the same magnetic order, the pressure changes by +4.97 and −4.52 GPa, which is a bulk modulus of 237 GPa.", "The integral of the spin density's size, which is 0.49 μB per atom, changes by −1.11% when squeezed and by +1.12% when stretched, so d ln m/d ln V is 0.56. The net moment changes by −0.001 and 0.000 μB per formula unit.", "Its elastic constants didn't settle whether the structure is mechanically stable, and these results are for it with its symmetry kept.", "The remaining notes are on the crystal's structure and ground state.", "In its magnetic order, a distortion strains the crystal by up to 0.3%, which is averaged out in the structure that is given.", "The crystal comes out as a metal with its U, which suits insulators: a U favours moments, and an order of charges or orbitals that would open a gap can be missed.", "The ground state leaves out spin–orbit coupling, which is strong on Rh, and can change or remove the moments, and with them the order and any gap."]}, "run_times": {"this_property": ["r²SCAN+U relaxation in a fixed cell, 6 runs (19 atoms, 500 k-points, spin-polarised): from 18 s (2 steps) to 94 s (4 steps) on 16 vCPUs, summing to 5.4 min."]}}